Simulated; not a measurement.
{"formula": "AgIn3Sb2Te2", "space_group": "P-4m2", "property": "lattice thermal conductivity", "of": {"temperature_K": 300}, "method": {"name": "the phonons' Boltzmann equation with three-phonon, four-phonon and isotope scattering but none by electrons, and wave-like tunnelling between branches, on forces from r²SCAN+rVV10", "program": "The DFT code, phono3py 4.13 and FourPhonon 1.3, with our own scripts for the force constants", "known_error": "In our test of r²SCAN near 300 K on 44 crystals that are bonded in three dimensions, it lay typically 13% above single crystals' measured values and 50% above polycrystals', and one in ten was off by a factor of 2. None of those was a metal or a magnet, or held hydrogen."}, "notes": ["The crystal is taken as perfectly ordered, and any mixing of its elements on one kind of site, as in a solid solution, would usually lower the conductivity, and greatly if their masses differ widely.", "The conductivity is a mean over directions, for the perfect lattice as it is at 0 K, whether or not that survives to this temperature.", "The force constants were fitted to the forces in 140 randomly displaced supercells, without the long-range forces of Born charges, which need a gap.", "The strongest bonds set the cubic forces' share, which says little of a loosely held atom.", "The carriers' medians are weighted by the heat that each mode carries, and that of the free path needn't be the product of the other two. These medians follow whichever modes still carry the heat, so more scattering can raise them.", "Branches are counted from the lowest at each wavevector.", "The phonons' mesh has 1,445 wavevectors, and a listed mode's share of the heat is that of all its equivalent wavevectors together. The modes nearest Γ also stand for the longer waves that the mesh misses, so their shares, and those of the lowest frequencies, depend on the mesh. The four-phonon rates are sampled at random, so the lifetime and share of a mode that is scattered mostly that way can be far off.", "Tunnelling between branches is in the conductivity, and is left out of the shares of the heat and of the medians.", "The grains' walls are taken to scatter every phonon. The values by axis within one grain have the bulk crystal's tunnelling.", "An element's sites are numbered in the order in which the structure lists them.", "The heat capacity and the diffusivity too are the vibrations' alone.", "The supercells' electrons are smeared by 0.2 eV, which weakens any anomaly that comes from the Fermi surface.", "Wavevectors q are in the reciprocal axes of the conventional cell.", "The values leave out spin–orbit coupling.", "The remaining notes are on the crystal's structure and ground state.", "r²SCAN+rVV10 puts Cu's and Ag's filled d levels too high, so such a compound's gap is typically 0.6 to 1.1 eV too narrow, and can close."], "structure": {"cell": {"a": 4.579, "c": 13.006}, "sites": [["Ag", "1a", 0, 0, 0], ["In", "1d", 0, 0, 0.5], ["In", "2f", 0.5, 0.5, 0.2484], ["Sb", "2g", 0, 0.5, 0.3739], ["Te", "2g", 0, 0.5, 0.88]], "relaxed_in": "r²SCAN+rVV10", "starting_structure": "a calculated one, made by putting other elements into a structure from the Materials Project or the Crystallography Open Database and relaxing it with the learned potential PET-OMat"}, "values": {"conductivity_W_per_m_K": 2.6, "conductivity_by_axis_W_per_m_K": {"a": 3.0, "b": 3.0, "c": 1.8}, "isotopically_pure_conductivity_W_per_m_K": 2.6, "conductivity_in_100_nm_grains_W_per_m_K": 1.6, "conductivity_by_axis_within_one_100_nm_grain_W_per_m_K": {"a": 1.9, "b": 1.9, "c": 0.91}, "frequency_below_which_heat_is_carried_in_100_nm_grains_cm-1": {"50%": 39, "90%": 82}, "percent_of_heat_by_the_lowest_three_branches_in_100_nm_grains": 35, "lattice_thermal_diffusivity_mm2_per_s": 2.2, "isochoric_heat_capacity_MJ_per_m3_K": 1.18, "heat_carriers": {"median_free_path_nm": 33, "median_speed_km_per_s": 1.5, "median_lifetime_ps": 24, "percent_of_heat_capacity_that_carries_half_the_heat": 1.5}, "frequency_below_which_heat_is_carried_cm-1": {"50%": 29, "90%": 68}, "percent_of_heat_by_frequency_cm-1": {"0 to 10": 15, "10 to 20": 25, "20 to 30": 11, "30 to 40": 16, "40 to 50": 14, "50 to 60": 6, "60 to 70": 4, "70 to 80": 3, "80 to 90": 2, "over 90": 4}, "percent_of_heat_by_branch": {"1": 24, "2": 22, "3": 8, "4": 6, "5": 6, "6": 6, "7 to 24": 28}, "modes_that_carry_the_most_heat": [{"branch": 2, "at": "q = (1/17, 0, 0)", "equivalent_wavevectors": 4, "frequency_cm-1": 8, "speed_km_per_s": 1.9, "lifetime_ps": 370, "percent_of_heat": 3.9}, {"branch": 1, "at": "q = (1/17, 0, 0)", "equivalent_wavevectors": 4, "frequency_cm-1": 6, "speed_km_per_s": 1.3, "lifetime_ps": 650, "percent_of_heat": 3.2}, {"branch": 2, "at": "q = (1/17, 0, 1/5)", "equivalent_wavevectors": 8, "frequency_cm-1": 11, "speed_km_per_s": 1.6, "lifetime_ps": 220, "percent_of_heat": 3.1}, {"branch": 1, "at": "q = (1/17, 0, 1/5)", "equivalent_wavevectors": 8, "frequency_cm-1": 10, "speed_km_per_s": 1.5, "lifetime_ps": 240, "percent_of_heat": 2.8}, {"branch": 1, "at": "q = (2/17, 1/17, 1/5)", "equivalent_wavevectors": 16, "frequency_cm-1": 15, "speed_km_per_s": 1.6, "lifetime_ps": 120, "percent_of_heat": 2.6}, {"branch": 1, "at": "q = (1/17, 1/17, 0)", "equivalent_wavevectors": 4, "frequency_cm-1": 10, "speed_km_per_s": 1.9, "lifetime_ps": 260, "percent_of_heat": 2.4}, {"branch": 1, "at": "q = (1/17, 1/17, 1/5)", "equivalent_wavevectors": 8, "frequency_cm-1": 10, "speed_km_per_s": 1.3, "lifetime_ps": 240, "percent_of_heat": 2.0}, {"branch": 2, "at": "q = (0, 0, 1/5)", "equivalent_wavevectors": 2, "frequency_cm-1": 10, "speed_km_per_s": 1.8, "lifetime_ps": 290, "percent_of_heat": 1.7}], "heat_capacity_weighted_anharmonic_linewidth_percent_of_frequency": 2.7, "cubic_forces_at_classical_thermal_displacements_percent_of_harmonic": 21, "four_phonon_percent_of_heat_carrying_phonons_scattering": 28, "tunnelling_percent_of_conductivity": 3}, "ground_state": {"method": "r²SCAN+rVV10", "program": "dft", "energy_above_hull_meV_per_atom": 12, "magnetic_order": "none"}, "notes_on_the_results": {"notes": ["In r²SCAN+rVV10 the crystal has no gap, or one of under 0.1 eV. Heat that electrons carry, which is most of a good metal's, is left out, and so is their scattering of phonons. In our test, InAs, InSb and black phosphorus, whose calculated gaps are under 0.1 eV, came within 13% of their measured conductivities. Cu, TiC and θ-TaN came within 15% of the lattice's part in published calculations that have that scattering, but W was 4 times as high. Al was about 2 to 3.5 times as high as published even without it. TiN, HfN, TaC and NbC, which were checked for their high values, were 4 to 9 times as high as published lattice parts.", "The conductivity would be 55% higher without four-phonon scattering, and 2% lower in the relaxation-time approximation.", "Our own correction for the longest sound waves, which phono3py's mesh samples poorly, gives 10% of the conductivity.", "Tunnelling isn't calculated again for the mean values without four-phonon scattering, with one isotope of each element and in grains, but is held at 0.08 W/(m K).", "By the fitted force constants, the lowest optical mode at Γ is 26 cm⁻¹, moving the atoms mostly perpendicular to c, with 43% of its kinetic energy on Ag, 34% on Te and 14% on In (12% on In2); and the lowest mode of the waves that double the cell, at Z, is 20 cm⁻¹, moving the atoms mostly perpendicular to c, with 35% of its kinetic energy on In (22% on In2 and 13% on In1), 29% on Sb, 20% on Te and 17% on Ag. Under 40 cm⁻¹ the fit can be off by tens of cm⁻¹, and can hide a weak instability.", "A separate calculation of its harmonic spectrum, by frozen waves, found no imaginary mode at its own wavevectors."]}, "run_times": {"this_property": ["Drawing of randomly displaced supercells: 1 s on 4 vCPUs (AMD EPYC).", "r²SCAN+rVV10 single point, 144 runs: from 15 s (24 atoms, 24 k-points) to 76 s (40 atoms, 48 k-points) on 16 vCPUs (AMD EPYC), summing to 64 min.", "phono3py and FourPhonon, phonon Boltzmann transport with three-phonon scattering and randomly sampled four-phonon processes, after a fit of force constants to given forces (8 atoms, 1,445 three-phonon q-points): 3.1 min on 16 vCPUs (AMD EPYC).", "Together these used 18 vCPU-hours."]}}